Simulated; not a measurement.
{"formula": "Gd2GeO5", "space_group": "Pnma", "property": "magnetic ground state among collinear orders", "method": {"name": "r²SCAN", "program": "dft", "known_error": "On compounds whose moments are Gd's in our tests, it told rightly whether a magnet has a net moment or is an antiferromagnet in 74 of 88, and gave a net moment to 14 of the 68 antiferromagnets. Its competing phases and elements may have used one too. Put on one zero, their energies agreed within 0.13 meV per atom in nine of ten, but about one magnetic run in fifty ended in another state."}, "notes": ["The moments are spins alone, and a site's is that within a sphere whose radius is about 0.4 of its atom's shortest bond.", "A label such as Gd1 counts that element's sites, in the structure's order.", "The gap in r²SCAN is typically 20 to 30% too narrow, by our tests."], "caution": "Some of these results are doubtful; see the notes after them.", "structure": {"cell": {"a": 10.435, "b": 3.758, "c": 11.086}, "sites": [["Gd", "4c", 0.1028, 0.25, 0.2181], ["Gd", "4c", 0.1368, 0.25, 0.5555], ["Ge", "4c", 0.1816, 0.25, 0.8754], ["O", "4c", 0.0186, 0.25, 0.841], ["O", "4c", 0.2232, 0.25, 0.033], ["O", "4c", 0.2652, 0.25, 0.7313], ["O", "4c", 0.268, 0.25, 0.3779], ["O", "4c", 0.4905, 0.25, 0.104]], "relaxed_in": "r²SCAN", "starting_structure": "a guess, made by putting other elements into another crystal's structure, and relaxing or resizing it with learned potentials"}, "values": {"magnetic_order": "ferrimagnetic", "kind_of_order_is_decided_in_this_method": false, "net_moment_μB_per_formula_unit": 3.5, "magnetisation_T": 0.38, "site_moments_μB": {"Gd1": [6.86, -6.86], "Gd2": [6.87, -6.87]}, "list_of_orders": [{"order": "spins opposed in half of the Gd2–Gd2 pairs at 3.63 Å, 2/3 of the Gd1–Gd2 pairs at 3.76 Å and all of the Gd2–Gd2 pairs at 6.77 Å", "energy_meV_per_magnetic_atom": -2.8}, {"order": "spins opposed in half of the Gd2–Gd2 pairs at 3.63 Å, 2/3 of the Gd1–Gd2 pairs at 3.76 Å and none of the Gd2–Gd2 pairs at 6.77 Å", "energy_meV_per_magnetic_atom": -2.8}, {"order": "spins opposed in all of the Gd2–Gd2 pairs at 3.63 Å and all of the Gd1–Gd2 pairs at 3.76 Å", "energy_meV_per_magnetic_atom": -2.5}, {"order": "the ground state's order (spins opposed in all of the Gd2–Gd2 pairs at 3.63 Å and 3/4 of the Gd1–Gd2 pairs at 3.76 Å)", "energy_meV_per_magnetic_atom": -2.2}, {"order": "parallel spins", "energy_meV_per_magnetic_atom": 0}]}, "ground_state": {"method": "r²SCAN", "program": "dft", "energy_above_hull_meV_per_atom": 7}, "notes_on_the_results": {"notes": ["By their coarse meshes of k-points, the list's energies can be several meV off.", "The crystal lies 7 meV per atom above another structure of this formula, one from the Materials Project in space group P2_1/c.", "The magnetic order is undecided, since the lowest states are too close to rank with confidence. One of them has opposed spins and no net moment, and the values are for another. Spins are opposed in all of the Gd2–Gd2 pairs at 3.63 Å and in none of the Gd1–Gd1 pairs at 3.76 Å.", "No state is clearly lower than this one, of those found from 52 collinear starts. The list's distances and energies, per Gd, are from rougher runs with fewer k-points, on the structure relaxed from parallel spins. With the full k-points, and relaxed only where that promised a gain, this state lies 2.2 meV per Gd below parallel spins. Relaxing this order promised next to no gain, so its structure is the one to which the parallel start relaxed. The gap depends on the order: in r²SCAN and on the same k-points, another state, with opposed spins and no net moment, has a gap that is 0.06 eV wider. The list leaves out further states, from −2.4 up."]}}